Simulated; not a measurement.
{"fragment": "Al", "formula": "Al", "face": "Mo(321)", "about": "Part of a network of reactions for the thermal atomic layer deposition of Mo on itself. The slab was cut from the crystal at rev-vdW-DF2's lattice (a = 3.149 Å), and is 8.2 Å thick, with its lowest 45% of atoms held. It has narrow (110) terraces, between close-packed steps. In rev-vdW-DF2's tests of this slab with Cl, CO and an adatom, a finer k-mesh than the energies' moved an energy of adsorption by up to 0.02 eV (0.9%), a wider cell (where the site was the same) by 0.010 eV (0.5%), and more held layers by 0.007 eV (0.4%), where the percentages are of those energies' mean size.", "method": "Plane-wave PAW DFT. rev-vdW-DF2 made the structures and vibrations, from starts that learned potentials proposed, and r²SCAN+rVV10, optB88-vdW and RPBE are single points on those structures. optB88-vdW is close kin to rev-vdW-DF2, so their agreement shows little, and RPBE has no dispersion, so it binds large fragments too weakly. A star marks what is adsorbed. Each fragment is alone in its cell on a clean face, where a film that grows is crowded and rough. Energies are electronic, with no zero-point energy unless they say so. The slab is Mo66, with its lowest 30 atoms held, in a cell of 1.11 nm² by 22.5 Å, with a dipole correction. Its k-mesh is 2×2 shifted for structures and 3×3 for energies, which are extrapolated from a Gaussian smearing of 0.2 eV. Each energy had a search for lower electronic states. rev-vdW-DF2's also tested for a magnet, and the other methods have spin only where it found one. Free molecules and solids were relaxed in rev-vdW-DF2 too, in cells and meshes of their own, and each method has one cutoff for them and the slab. Atoms count as bonded within 1.22 times the sum of their covalent radii plus 0.1 Å, and hollows of different stacking aren't told apart. Wavenumbers are with the slab held still, so by the reduced mass the stretch of a bond to one of its atoms is too low, by up to about half where that atom is much the lighter.", "search": "The learned potential PET-MAD relaxed 32 starts, which were made by docking it at random sites. Another learned potential relaxed 48 more starts. DFT relaxed 2 of the proposed structures.", "known_errors": ["Against 9 binding energies of H, O and small molecules on Ru, Rh and Ir, derived from measurements, the mean absolute error was 0.33 eV (29% of the mean size) in rev-vdW-DF2, 0.49 (43%) in r²SCAN+rVV10, 0.33 (29%) in optB88-vdW and 0.29 (25%) in RPBE. In rev-vdW-DF2, all of them were too strong. RPBE's error is mostly that of NH₃ and two alkanes, which it binds too weakly or not at all. In rev-vdW-DF2, 7 differences between them of over 0.2 eV (0.61 on average) were 25% off, and 100% had the right sign. So rev-vdW-DF2 missed our pass mark (0.2 eV and 25%, with differences under 50% off and 85% right in sign). Trends between faces are barely tested. No measured case had a halogen, a precursor or a large ligand, or was on Mo or a compound.", "A random 75 early fragments were searched again, about three times as hard and from another seed. In rev-vdW-DF2 that found a state over 0.1 eV lower (3% of a mean formation energy) in 6 of them, by at most 0.8 eV. The larger ones among them had had about 50 to 65 starts on PET-MAD, where later ones have 112."], "formation_energy_eV": {"reaction": "Al(solid) → Al*", "rev-vdW-DF2": -1.28, "r²SCAN+rVV10": -1.3, "optB88-vdW": -1.3, "RPBE": -1.1, "range": "0.20 eV, 16% of their mean size (0.02 eV without RPBE)", "signs": "agree"}, "in_rev-vdW-DF2": {"bonded": "Al to 6 Mo", "bonds_to_the_slab_Å": {"Al1–Mo(s)": [2.61, 2.68, 2.71, 2.93, 3.06, 3.1]}, "bader_charge_e": 0.44, "work_function_eV": {"clean": 4.45, "with_it": 4.47}, "d_band_centre_of_the_bonded_atoms_when_clean_eV": -0.2, "largest_move_of_a_slab_atom_Å": 0.12, "wavenumbers_cm-1": "141 222 265", "poses_and_their_eV_above_it_on_the_structures_mesh": [["Al to 6 Mo", 0.0], ["Al to 4 Mo", 1.0]], "structure_Å": "Al1 0.00 0.00 0.84; Mo(s) -1.00 0.31 -1.55; Mo(s) 1.05 -1.58 -1.39; Mo(s) 2.01 0.85 -0.72; Mo(s) -0.02 2.69 -0.69; Mo(s) -2.91 -0.48 0.03; Mo(s) -1.00 -2.39 0.04"}, "run_times": ["a search for a fragment's poses with the learned potential PET-MAD (67 atoms): 45 s on 16 vCPUs (Intel Xeon).", "relaxations with a learned potential, and not DFT (67 atoms): 4 s on one shared H100.", "rev-vdW-DF2 relaxation of a slab, 3 runs (66 to 67 atoms): 29 to 66 s each on 16 vCPUs (AMD EPYC).", "rev-vdW-DF2 single point on a slab, with a search for lower electronic states, 3 runs (66 to 67 atoms): 15 to 592 s each on 16 vCPUs (AMD EPYC, Intel Xeon).", "r²SCAN+rVV10 single point on a slab, with a search for lower electronic states, 2 runs (66 to 67 atoms): 109 to 141 s each on 16 vCPUs (AMD EPYC).", "optB88-vdW single point on a slab, with a search for lower electronic states, 2 runs (66 to 67 atoms): 31 to 39 s each on 16 vCPUs (AMD EPYC).", "RPBE single point on a slab, with a search for lower electronic states, 2 runs (66 to 67 atoms): 29 to 44 s each on 16 vCPUs (AMD EPYC).", "rev-vdW-DF2 force constants of an adsorbate by finite differences in the DFT code (67 atoms): 88 s on 16 vCPUs (AMD EPYC)."]}